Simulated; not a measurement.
{"formula": "CaIr4Ge2", "space_group": "P4_2/mnm", "property": "Bader charges", "method": {"name": "r²SCAN, with Bader's analysis of the density", "program": "our DFT code", "known_error": "In our tests on over 100 crystals, our DFT code's and VASP's mean charges of an element differed by 0.01 e in the median, and by about 0.3 e at most, in perchlorates, where our DFT code's match a calculation with all the electrons."}, "notes": ["A Bader charge is not an oxidation state: in a salt it's usually smaller, and in an alloy it also counts how the atoms share the space.", "Our own script averages the atoms' charges, and gives any maximum of the density on a bond between two like atoms of a non-metal or metalloid to those atoms.", "Electrons between the atoms, as in an electride, count as an atom's unless the density has a maximum there.", "The values leave out spin–orbit coupling."], "structure": {"cell": {"a": 7.704, "c": 3.898}, "sites": [["Ca", "2a", 0, 0, 0], ["Ir", "8i", 0.1559, 0.5769, 0], ["Ge", "4f", 0.2742, 0.2742, 0]], "relaxed_in": "r²SCAN", "starting_structure": "a calculated one from the Alexandria database"}, "values": {"mean_charges_e": {"Ca": 1.43, "Ir": -0.52, "Ge": 0.33}, "mean_basin_volumes_Å3": {"Ca": 12.8, "Ir": 18.7, "Ge": 14.2}}, "ground_state": {"method": "r²SCAN", "program": "our DFT code", "energy_above_hull_meV_per_atom": 43, "magnetic_order": "none"}, "run_times": {"this_property": ["Our DFT code, r²SCAN single point with Bader charges (14 atoms, 400 k-points): 71 s on 4 vCPUs (Intel Xeon)."]}}